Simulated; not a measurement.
{"step": "Al(N(CH3)2)F2* → AlF2* + N(CH3)2*", "face": "D0₂₃-ZrAl₃(110)", "about": "Part of a network of reactions for the thermal atomic layer deposition of ZrAl3 on itself. The slab was cut from the crystal at rev-vdW-DF2's lattice (a = 4.007, c = 17.296 Å), and is 8.6 Å thick, with its lowest 57% of atoms held and Al outermost. In rev-vdW-DF2 it had the lowest surface energy of 26 endings of 5 low-index faces that aren't polar, each in its smallest cell, at chemical potentials midway between those of the film's equilibria with its two neighbouring solids. In rev-vdW-DF2's tests of this slab with Cl, CO and an adatom, a finer k-mesh than the energies' moved an energy of adsorption by up to 0.03 eV (1.9%), a wider cell (where the site was the same) by 0.01 eV (0.7%), and more held layers by 0.05 eV (3.6%), where the percentages are of those energies' mean size. The film is taken to be this form of the crystal, though it may grow in another, or be amorphous.", "method": "Plane-wave PAW DFT in our DFT code. rev-vdW-DF2 made the structures and vibrations, from starts that learned potentials proposed, and r²SCAN+rVV10, optB88-vdW and RPBE are single points on those structures. optB88-vdW is close kin to rev-vdW-DF2, so their agreement shows little, and RPBE has no dispersion, so it binds large fragments too weakly. A star marks what is adsorbed. Each fragment is alone in its cell on a clean face, where a film that grows is crowded and rough. Energies are electronic, with no zero-point energy unless they say so. The slab is Al66Zr18, with its lowest 48 atoms held, in a cell of 1.47 nm² by 25 Å, with a dipole correction. Its k-mesh is 2×2 shifted for structures and 3×3 shifted for energies, which are extrapolated from a Gaussian smearing of 0.2 eV. Each energy had a search for lower electronic states. rev-vdW-DF2's also tested for a magnet, and the other methods have spin only where it found one. Wavenumbers are with the slab held still, so by the reduced mass the stretch of a bond to one of its atoms is too low, by up to about half where that atom is much the lighter. Reactants and products are each at their lowest found, and apart, from runs that aren't among those timed here. Free molecules and solids were relaxed in rev-vdW-DF2 too, in cells and meshes of their own, and each method has one cutoff for them and the slab. Atoms count as bonded within 1.22 times the sum of their covalent radii plus 0.1 Å, and hollows of different stacking aren't told apart.", "search": "The learned potential PET-MAD began 18 scans and 40 guesses with the bonds half made, and refined the lowest, which it also tried at 24 other places. Another learned potential climbed from 32 copies of the lowest tops. DFT tried 3 of the lowest paths, and a lower one may exist. Moves between sites and conformers are taken to be faster than the step. One calculator jumped between all these structures, which is the likely cause of any warning on its trajectory's energy.", "known_errors": ["Against 15 barriers of small molecules on Ru, Rh, Ir and NiAl, derived from measurements (three are those of functionals that match molecular beams, one of them RPBE), the mean absolute error was 0.41 eV (46% of the mean size) in rev-vdW-DF2, 0.50 (55%) in r²SCAN+rVV10, 0.35 (39%) in optB88-vdW and 0.16 (18%) in RPBE. On average rev-vdW-DF2 put the 7 from the gas 0.56 eV (77%) too low, the 5 splittings on the surface 0.29 eV (31%) too low and the 3 recombinations 0.28 eV (22%) too high. In rev-vdW-DF2, 29 differences between them of over 0.2 eV (0.87 on average) were 58% off, and 86% had the right sign. So rev-vdW-DF2 missed our pass mark (0.2 eV and 25%, with differences under 50% off and 85% right in sign). RPBE met it. Trends between faces are barely tested. No measured case had a halogen, a precursor or a large ligand, or was on Mo or a silicide.", "In all 26 whole reactions that were checked against tabulated enthalpies (of metal halides, carbonyls and RuO₄), all four methods put the way from the gaseous precursor to the film too far uphill, by a mean 1.6 to 1.9 eV a molecule (47% to 57% of the mean size). Their spread doesn't show this error, and how it's shared among the steps is unknown.", "A random 162 steps were searched again on PET-MAD alone, about three times as hard and from another seed. In rev-vdW-DF2 its top was over 0.1 eV lower (about 14% of a typical barrier) in 24, and that much higher in 11. Only 10 of the lower ones were converged saddles that lead to the products, and those were at most 0.5 eV lower.", "As a test of the program alone, VASP made r²SCAN+rVV10 single points on the same structures for 1099 steps of smaller fragments without spin. Its barriers differed from our DFT code's by a mean 0.004 eV (0.6% of their mean size), and by at most 0.03."], "outcome": "The top is a saddle that was converged on DFT's forces, with a negative curvature along its mode. DFT relaxations from its two sides gave the structures before and after it. Those could stop at 0.05 eV/Å, so either may be a shelf and no true minimum.", "top_above_the_reactants_eV": {"rev-vdW-DF2": 0.84, "r²SCAN+rVV10": 0.93, "optB88-vdW": 0.87, "RPBE": 0.73, "range": "0.20 eV, 24% of their mean size (0.09 eV without RPBE)"}, "top_above_the_free_molecule_eV": {"rev-vdW-DF2": -1.82, "r²SCAN+rVV10": -1.99, "optB88-vdW": -1.82, "RPBE": -0.94, "range": "1.05 eV, 64% of their mean size (0.17 eV without RPBE)", "signs": "agree"}, "reaction_energy_eV": {"rev-vdW-DF2": 0.08, "r²SCAN+rVV10": 0.14, "optB88-vdW": 0.14, "RPBE": 0.0, "range": "0.14 eV, of values near zero (0.06 eV without RPBE)", "signs": "too near zero to tell"}, "rates": {"about": "By transition-state theory, at kT/h over the highest in free energy of the top and the two sides, with no tunnelling, diffusion or count of equivalent paths. Where two fragments meet, a constant is per site, and is to be multiplied by both coverages. The adsorbate's atoms vibrate harmonically on a rigid slab, with imaginary modes and those under 50 cm⁻¹ raised to that, which understates the entropy of what is loosely bound.", "°C": [200, 300, 400], "forward": {"rev-vdW-DF2_zero_point_change_to_the_top_eV": -0.04, "rev-vdW-DF2_prefactor_over_the_top_at_300_°C_per_s": "1.9e+13", "log10_rate_constant_per_s": {"rev-vdW-DF2": [4.7, 6.2, 7.3], "r²SCAN+rVV10": [3.7, 5.4, 6.7], "optB88-vdW": [4.5, 6.0, 7.2], "RPBE": [5.9, 7.2, 8.2], "range": [2.2, 1.8, 1.5], "range_without_RPBE": [1.0, 0.8, 0.6]}}, "backward": {"rev-vdW-DF2_zero_point_change_to_the_top_eV": -0.03, "rev-vdW-DF2_prefactor_over_the_top_at_300_°C_per_s": "7.6e+12", "log10_rate_constant_per_s": {"rev-vdW-DF2": [5.0, 6.4, 7.4], "r²SCAN+rVV10": [4.7, 6.1, 7.1], "optB88-vdW": [5.4, 6.7, 7.7], "RPBE": [5.3, 6.7, 7.6], "range": [0.7, 0.6, 0.6], "range_without_RPBE": [0.7, 0.6, 0.6]}}, "from_the_gas": {"about": "Of an ideal gas that is trapped at every collision, and then either leaves or takes this step, on 15 sites a nm².", "collisions_per_site_and_s_at_10_Pa": [7700.0, 7000.0, 6500.0], "log10_chance_per_collision": {"rev-vdW-DF2": [0.0, 0.0, 0.0], "r²SCAN+rVV10": [0.0, 0.0, 0.0], "optB88-vdW": [0.0, 0.0, 0.0], "RPBE": [0.0, 0.0, 0.0], "range": [0.0, 0.0, 0.0], "range_without_RPBE": [0.0, 0.0, 0.0]}}}, "in_rev-vdW-DF2": {"apart": {"Al(N(CH3)2)F2*": "Al to 4 Al and 1 Zr; N to 1 Al; F to 1 Al", "AlF2*": "Al to 4 Al and 1 Zr; F to 1 Al", "N(CH3)2*": "N to 2 Al"}, "along_the_path": {"before": {"eV_against_the_top_on_the_structures_mesh": -0.81, "parting_Al1–N6_Å": 1.97, "bonded": "Al to 4 Al and 1 Zr; N to 1 Al; F to 1 Al"}, "top": {"eV_against_the_top_on_the_structures_mesh": 0.0, "parting_Al1–N6_Å": 2.94, "bonded": "Al to 4 Al and 1 Zr; N to 1 Al; F to 1 Al"}, "after": {"eV_against_the_top_on_the_structures_mesh": -0.79, "parting_Al1–N6_Å": 3.79, "bonded": "Al to 3 Al and 1 Zr; N to 2 Al; F to 1 Al"}}, "at_the_top": {"bonds_to_the_slab_Å": {"Al1–Zr(s)": [2.75], "Al1–Al(s)": [2.85, 2.87, 3.01, 3.12], "N6–Al(s)": [1.87], "F11–Al(s)": [1.91]}, "own_bonds_Å": {"C2–N6": 1.46, "N6–C7": 1.46, "Al1–F11": 1.85, "Al1–F12": 1.67}, "bader_charge_e": -1.39, "bader_charges_e": {"Al1": 1.21, "C2": 0.32, "N6": -1.39, "C7": 0.32, "F11": -0.97, "F12": -0.88}, "work_function_eV": {"clean": 4.21, "with_it": 4.36}, "d_band_centre_of_the_bonded_atoms_when_clean_eV": 1.24, "largest_move_of_a_slab_atom_Å": 0.17, "wavenumbers_cm-1": "134i 65 80 95 101 133 139 159 195 216 218 237 269 312 332 463 491 777 930 1038 1069 1115 1125 1227 1388 1410 1418 1430 1442 1467 2866 2876 2898 2918 2986 2988", "structure_Å": "Al1 0.00 0.00 1.27; C2 -3.36 1.20 2.83; H3 -3.50 2.16 2.31; H4 -2.65 1.36 3.66; H5 -4.34 0.90 3.26; N6 -2.86 0.19 1.90; C7 -2.71 -1.09 2.59; H8 -2.37 -1.88 1.89; H9 -1.98 -1.02 3.42; H10 -3.67 -1.43 3.03; F11 0.22 -1.80 1.62; F12 0.26 0.70 2.77; Zr(s) -0.09 0.27 -1.47; Al(s) -0.59 2.78 -0.02; Al(s) -2.54 0.71 0.14; Al(s) 2.53 -0.26 -0.35; Al(s) 0.46 -2.42 -0.17"}}, "notes": ["No barrier was sought between the gas and its adsorbed state."], "run_times": ["a search for a fragment's poses with the learned potential PET-MAD (96 atoms): 750 s on 16 vCPUs (Intel Xeon).", "a search for a step's saddles with the learned potential PET-MAD (96 atoms): 1,046 s on 16 vCPUs (AMD EPYC).", "rev-vdW-DF2 search for a saddle and its ends in our DFT code, with the learned potential PET-MAD choosing the steps, 2 runs (96 atoms): 345 to 452 s each on 16 vCPUs (AMD EPYC, Intel Xeon).", "rev-vdW-DF2 relaxation of a slab in our DFT code (84 atoms): 34 s on 16 vCPUs (Intel Xeon).", "rev-vdW-DF2 single point on a slab in our DFT code, with a search for lower electronic states, 3 runs (84 to 96 atoms): 63 to 394 s each on 16 vCPUs (AMD EPYC, Intel Xeon).", "r²SCAN+rVV10 single point on a slab in our DFT code, with a search for lower electronic states, 2 runs (84 to 96 atoms): 99 to 242 s each on 16 vCPUs (AMD EPYC, Intel Xeon).", "optB88-vdW single point on a slab in our DFT code, with a search for lower electronic states, 2 runs (84 to 96 atoms): 49 to 56 s each on 16 vCPUs (AMD EPYC).", "RPBE single point on a slab in our DFT code, with a search for lower electronic states, 2 runs (84 to 96 atoms): 31 to 65 s each on 16 vCPUs (AMD EPYC).", "searches for saddles and their ends with a learned potential, and not DFT (96 atoms): 41 s on one shared H100.", "rev-vdW-DF2 force constants of an adsorbate by finite differences in our DFT code, 2 runs (96 atoms): 659 to 1,081 s each on 16 vCPUs (AMD EPYC, Intel Xeon)."]}